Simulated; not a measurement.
{"formula": "Sc2Ni12Si7", "space_group": "P-3", "property": "optical response and colour of a metal", "method": {"name": "r²SCAN", "program": "dft", "known_error": "In our tests on 21 metals, its reflectance near 633 nm missed the measured one by 4 percentage points in the median, but by 19 to 28 in copper, TiN and AuAl₂, and in an earlier test by 38 in VN."}, "notes": ["The spectrum is that of independent particles, without local fields or spin–orbit coupling. The free electrons' damping isn't calculated, but taken as 0.1 eV. The transitions between bands are smeared by 0.1 eV, and their lifetimes, which would smooth peaks and dips, are left out.", "A reflectance is a flat surface's at normal incidence, and the colour is that of its mirror reflection in daylight. They and ε are means over polarisations. The film is free-standing and has that mean ε, and the sunlight is AM1.5G. The sphere is far smaller than the wavelength, and a value for a range is a mean over photon energy.", "The lowest plasmon is taken as the first energy at which ε₁ rises through zero with an ε₂ under 2, or under 5 if that zero is sharp. The strongest peak of energy loss can lie far higher. Over 8 eV ε₁ often grazes zero, so the plasmon can be many eV wide, and another zero could have counted. Its energy hasn't been tested against measurement."], "structure": {"cell": {"a": 9.22, "c": 3.476}, "sites": [["Sc", "2d", "1/3", "2/3", 0.2524], ["Ni", "6g", 0.0573, 0.4376, 0.7483], ["Ni", "6g", 0.1134, 0.2612, 0.2476], ["Si", "1a", 0, 0, 0], ["Si", "6g", 0.1193, 0.7093, 0.7501]], "relaxed_in": "r²SCAN", "starting_structure": "a calculated one from the Alexandria database"}, "values": {"unscreened_plasma_energy_of_free_electrons_eV": 2.4, "least_unscreened_plasma_energy_over_polarisations_eV": 2.18, "polarisation_of_plasmon_and_onset": "along c", "lowest_plasmon_eV": 18.81, "interband_onset_eV": null, "reflectance_percent": {"450 nm": 44, "550 nm": 51, "633 nm": 52, "650 nm": 52}, "permittivity_at_633_nm": {"ε1": 0.19, "ε2": 19}, "interband_ε2": {"0.5 eV": 78, "0.75 eV": 65, "1 eV": 43, "1.25 eV": 26, "1.5 eV": 20, "2 eV": 18, "3 eV": 11, "5 eV": 8.7}, "colour_CIELAB": {"L*": 76, "a*": 0, "b*": 6, "C*": 6}, "sunlight_absorbed_by_an_opaque_piece_percent": 44, "daylight_through_a_10_nm_film_percent": 27, "width_of_hyperbolic_range_eV": 0.0, "absorption_of_a_small_sphere_in_water_um2_per_um3": {"400 to 700 nm": 17, "700 to 1350 nm": 5.9}, "mean_interband_ε2_from_800_to_2500_nm": 45}, "ground_state": {"method": "r²SCAN", "program": "dft", "energy_above_hull_meV_per_atom": 12, "magnetic_order": "none"}, "notes_on_the_results": {"notes": ["The free electrons' plasma energy is 2.40 eV (2.2 across c and 2.8 along c). The plasmon is given for light polarised along c, where the crystal conducts best. That polarisation's ε₁ first rises through zero at 0.34 eV, but with an ε₂ of 108 that is too damped to count as a plasmon. The lowest zero that is sharp, or has little loss, is the plasmon at 18.81 eV.", "For light polarised along c, the ε₂ of the transitions between bands is already over 1 at 0.3 eV, the lowest energy that is looked at, so no onset is given. A clear window, in which it stays under 1 just above the plasmon, is looked for only where the plasmon lies under 5 eV.", "At 633 nm, by axis, ε is −1.1 + 20i across c and 2.8 + 16i along c. Depending on the polarisation, it reflects 55% across c and 48% along c, a contrast of 7 points.", "The absorption of a small sphere of it in water has no strong, clear peak between 0.5 and 5 eV, but rises to 54 μm² per μm³ by 5 eV. The sphere's plasmon needs ε₁ near −3.5 and a small ε₂.", "From 4.06 eV to 4.77 eV, ε₁ is negative for one polarisation and positive for another, and that is the widest of several such stretches. But to count as hyperbolic it has to be larger in size than ε₂ in both, and no such range is 0.05 eV wide. Within that stretch it comes nearest at 4.51 eV, where ε is 0.76 + 9.7i across c and −0.83 + 10i along c."]}, "run_times": {"this_property": ["r²SCAN single point with independent-particle optics (21 atoms, 325 k-points, 287 bands, k·p interpolation between the k-points): 2.6 min on 16 vCPUs (Intel Xeon)."]}}